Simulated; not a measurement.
{"formula": "Cs4Rb2AuO", "space_group": "Cm", "property": "plasma frequency and Fermi velocity", "method": {"name": "r²SCAN", "program": "The DFT code and BoltzTraP2 26.3.1", "known_error": "In our tests on 28 metals, its plasma frequencies missed the measured ones by 13% in the median and were mostly too high, most of all in the magnets Fe and FeSn, at 1.7 and 2.6 times the measured."}, "notes": ["BoltzTraP2 interpolated the bands from 578 irreducible k-points. The sums over the Fermi surface are at 300 K, without spin–orbit coupling. The plasma frequency is Drude's, unscreened. All electrons are taken to have one mean free path λ, which isn't calculated. Correlations that make electrons heavier are left out.", "These are the figures of the magnetic order that is given, and can change much with that order."], "caution": "The crystal's structure or ground state is in some doubt; see the notes after the results.", "values": {"plasma_frequency_eV": 1.22, "rms_fermi_velocity_1e5_m_per_s": 3.01, "resistivity_times_mean_free_path_1e-16_ohm_m2": 109, "lowest_plasma_frequency_eV": 1.07, "highest_plasma_frequency_eV": 1.38, "resistivity_times_mean_free_path_along_best_axis_1e-16_ohm_m2": 88.0, "resistivity_times_mean_free_path_along_worst_axis_1e-16_ohm_m2": 146, "spin_polarisation_of_current_percent": -6}, "structure": {"cell": {"a": 17.118, "b": 6.057, "c": 10.264, "beta": 100.42}, "sites": [["Cs", "2a", 0, 0, 0], ["Cs", "2a", 0.0054, 0, 0.4366], ["Cs", "2a", 0.2475, 0, 0.2516], ["Cs", "2a", 0.6043, 0, 0.2692], ["Rb", "2a", 0.3613, 0, 0.6601], ["Rb", "2a", 0.6873, 0, 0.7634], ["Au", "2a", 0.7937, 0, 0.4962], ["O", "2a", 0.0883, 0, 0.2374]], "relaxed_in": "r²SCAN", "starting_structure": "a calculated one from the Alexandria database"}, "ground_state": {"method": "r²SCAN", "program": "dft", "energy_above_hull_meV_per_atom": null, "magnetic_order": "ferrimagnetic", "kind_of_order_is_decided_in_this_method": false}, "notes_on_the_results": {"notes": ["The plasma frequency is 1.38 eV at 9° from the normal to the bc plane, 1.18 along b and 1.07 at 9° from c, with a root mean square of 1.22.", "The resistivity times λ is 88.0 × 10⁻¹⁶ Ω m² at 15° from the normal to the bc plane, 106 along b and 146 at 15° from c, with a harmonic mean of 109.", "The mean plasma frequency is 0.83 eV for the majority spin and 0.89 eV for the minority spin, which add in squares. In these sums the two spins have 0.28 and 0.13 states per eV and atom, with root-mean-square velocities of 2.48 and 3.96 × 10⁵ m/s. With one relaxation time, the current's spin polarisation is 6%, in favour of the minority spin.", "The remaining notes are on the crystal's structure and ground state.", "The crystal's relaxation began in space group P1 with 8 atoms in the primitive cell, and ended within 0.03 Å of the higher symmetry of space group Cm.", "The magnetic order is undecided, since the lowest states are too close to rank with confidence. The spin density's absolute value adds up to 1.01 μB per formula unit, and the moments within atomic spheres, without their signs, to 0.05. Before it's relaxed, this state lies 4.0 meV per atom below the one without spin, and 4.0 on a finer k-mesh. DFT often gives a metal weak moments that the real one lacks, so this one's may not be real.", "The lowest antiferromagnetic state lies level with this one, with the full k-points and before either is relaxed.", "A further run with spin–orbit coupling ended with markedly other moments than the ground state's, which may or may not be the coupling's doing.", "The energy above the hull has no value, since the competing phases weren't searched for spins that no one atom holds, which could lower them too. The crystal's state without spin lies at least 56 meV per atom above the hull, by our list of measured and predicted phases in the same method, and perhaps much more."]}, "run_times": {"this_property": ["r²SCAN single point with band energies (8 atoms, 192 k-points, bands at 82 k-points, spin-polarised): 11 min on 4 vCPUs (Intel Xeon).", "r²SCAN single point with band energies, 4 runs (8 atoms, 192 k-points, spin-polarised): from 2.8 min (bands at 320 k-points) to 7.5 min (bands at 218 k-points) on 16 vCPUs (Intel Xeon), summing to 17 min.", "BoltzTraP2, band interpolation and Boltzmann transport, 3 runs (8 atoms): from 3 s (6 bands, 82 irreducible k-points) to 3 s (7 bands, 578 irreducible k-points) on 4 vCPUs (AMD EPYC), summing to 9 s.", "Together these used 5.4 vCPU-hours."]}}